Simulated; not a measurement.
{"formula": "CsHfHTe2", "space_group": "P2_1/m", "property": "Bader charges", "method": {"name": "r²SCAN+rVV10, with Bader's analysis of the density", "program": "our DFT code", "known_error": "In our tests on over 100 crystals, our DFT code's and VASP's mean charges of an element differed by 0.01 e in the median, and by about 0.3 e at most, in perchlorates, where our DFT code's match a calculation with all the electrons."}, "notes": ["A Bader charge is not an oxidation state: in a salt it's usually smaller, and in an alloy it also counts how the atoms share the space.", "Our own script averages the atoms' charges, and gives any maximum of the density on a bond between two like atoms of a non-metal or metalloid to those atoms.", "The values leave out spin–orbit coupling.", "The remaining notes are on the crystal's structure and ground state.", "Without spin–orbit coupling, a narrow gap in r²SCAN+rVV10 of a compound of Sb, Te, Hg or Tl can be too wide as well as too narrow.", "With spin–orbit coupling a gap in r²SCAN+rVV10 is usually too narrow, so it needn't be nearer the real one than the gap without."], "values": {"mean_charges_e": {"Cs": 0.78, "Hf": 1.93, "H": -0.59, "Te": -1.06}, "mean_basin_volumes_Å3": {"Cs": 37.5, "Hf": 14.8, "H": 11.2, "Te": 46.9}}, "structure": {"cell": {"a": 7.908, "b": 4.122, "c": 10.139, "beta": 107.83}, "sites": [["Cs", "2e", 0.1583, 0.25, 0.303], ["Hf", "2e", 0.3447, 0.25, 0.8346], ["H", "2e", 0.0972, 0.25, 0.7816], ["Te", "2e", 0.6674, 0.25, 0.3604], ["Te", "2e", 0.724, 0.25, 0.9818]], "relaxed_in": "r²SCAN+rVV10", "starting_structure": "a calculated one from the Alexandria database"}, "ground_state": {"method": "r²SCAN+rVV10", "program": "our DFT code", "energy_above_hull_meV_per_atom": 41, "magnetic_order": "none"}, "run_times": {"this_property": ["Our DFT code, r²SCAN+rVV10 single point with Bader charges (10 atoms, 120 k-points): 50 s on 4 vCPUs (Intel Xeon)."]}}